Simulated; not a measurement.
{"formula": "SrMg4Pd2", "space_group": "P4_2/mnm", "property": "Bader charges", "method": {"name": "r²SCAN, with Bader's analysis of the density", "program": "our DFT code", "known_error": "In our tests on over 100 crystals, our DFT code's and VASP's mean charges of an element differed by 0.01 e in the median, and by about 0.3 e at most, in perchlorates, where our DFT code's match a calculation with all the electrons."}, "notes": ["A Bader charge is not an oxidation state: in a salt it's usually smaller, and in an alloy it also counts how the atoms share the space.", "Our own script averages the atoms' charges, and gives any maximum of the density on a bond between two like atoms of a non-metal or metalloid to those atoms.", "Electrons between the atoms, as in an electride, count as an atom's unless the density has a maximum there."], "values": {"mean_charges_e": {"Sr": 1.36, "Mg": 1.29, "Pd": -3.27}, "mean_basin_volumes_Å3": {"Sr": 20.5, "Mg": 9.1, "Pd": 48.1}}, "structure": {"cell": {"a": 8.321, "c": 4.426}, "sites": [["Sr", "2a", 0, 0, 0], ["Mg", "8i", 0.162, 0.5882, 0], ["Pd", "4f", 0.2716, 0.2716, 0]], "relaxed_in": "r²SCAN", "starting_structure": "a calculated one from the Alexandria database"}, "ground_state": {"method": "r²SCAN", "program": "our DFT code", "energy_above_hull_meV_per_atom": 5, "magnetic_order": "none"}, "run_times": {"this_property": ["Our DFT code, r²SCAN single point with Bader charges (14 atoms, 300 k-points): 36 s on 4 vCPUs (AMD EPYC)."]}}